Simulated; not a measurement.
{"step": "I2* → 2 I*", "face": "Co(0001)", "about": "Part of a network of reactions for the thermal atomic layer deposition of Co on itself. The slab was cut from the crystal at rev-vdW-DF2's lattice (a = 2.478, c = 4.003 Å), and is 6.0 Å thick, with its lowest 50% of atoms held. It's a magnet in rev-vdW-DF2, with up to 1.7 μB on an atom, and the learned potentials that proposed its structures take no spin. In rev-vdW-DF2's tests of this slab with Cl, CO and an adatom, a finer k-mesh than the energies' moved an energy of adsorption by up to 0.02 eV (1.2%), a wider cell (where the site was the same) by 0.01 eV (0.7%), and more held layers by 0.02 eV (0.9%), where the percentages are of those energies' mean size. r²SCAN+rVV10 makes the clean slab a stronger magnet than rev-vdW-DF2 does (1.80 μB an atom against 1.67), and can stand apart on it: counted from CH₄ and H₂, it puts a C atom 0.67 eV higher, against at most 0.13 on the pure metals without spin.", "method": "Plane-wave PAW DFT in our DFT code. rev-vdW-DF2 made the structures and vibrations, from starts that learned potentials proposed, and r²SCAN+rVV10, optB88-vdW and RPBE are single points on those structures. optB88-vdW is close kin to rev-vdW-DF2, so their agreement shows little, and RPBE has no dispersion, so it binds large fragments too weakly. A star marks what is adsorbed. Each fragment is alone in its cell on a clean face, where a film that grows is crowded and rough. Energies are electronic, with no zero-point energy unless they say so. The slab is Co64, with its lowest 32 atoms held, in a cell of 0.85 nm² by 25 Å, with a dipole correction. Its k-mesh is 2×2 shifted for structures and 3×3 shifted for energies, which are extrapolated from a Gaussian smearing of 0.2 eV. Each energy had a search for lower electronic states. rev-vdW-DF2's also tested for a magnet, and the other methods have spin only where it found one. Wavenumbers are with the slab held still, so by the reduced mass the stretch of a bond to one of its atoms is too low, by up to about half where that atom is much the lighter. Reactants and products are each at their lowest found, and apart, from runs that aren't among those timed here. Free molecules and solids were relaxed in rev-vdW-DF2 too, in cells and meshes of their own, and each method has one cutoff for them and the slab. Atoms count as bonded within 1.22 times the sum of their covalent radii plus 0.1 Å, and hollows of different stacking aren't told apart.", "search": "The learned potential PET-MAD began 36 scans and 80 guesses with the bonds half made, and refined the lowest. Another learned potential climbed from 32 copies of the lowest tops. DFT tried 1 of the lowest paths, and a lower one may exist. Moves between sites and conformers are taken to be faster than the step. One calculator jumped between all these structures, which is the likely cause of any warning on its trajectory's energy.", "known_errors": ["Against 15 barriers of small molecules on Ru, Rh, Ir and NiAl, derived from measurements (three are those of functionals that match molecular beams, one of them RPBE), the mean absolute error was 0.41 eV (46% of the mean size) in rev-vdW-DF2, 0.50 (55%) in r²SCAN+rVV10, 0.35 (39%) in optB88-vdW and 0.16 (18%) in RPBE. On average rev-vdW-DF2 put the 7 from the gas 0.56 eV (77%) too low, the 5 splittings on the surface 0.29 eV (31%) too low and the 3 recombinations 0.28 eV (22%) too high. In rev-vdW-DF2, 29 differences between them of over 0.2 eV (0.87 on average) were 58% off, and 86% had the right sign. So rev-vdW-DF2 missed our pass mark (0.2 eV and 25%, with differences under 50% off and 85% right in sign). RPBE met it. Trends between faces are barely tested. No measured case had a halogen, a precursor or a large ligand, or was on Mo or a silicide.", "A random 162 steps were searched again on PET-MAD alone, about three times as hard and from another seed. In rev-vdW-DF2 its top was over 0.1 eV lower (about 14% of a typical barrier) in 24, and that much higher in 11. Only 10 of the lower ones were converged saddles that lead to the products, and those were at most 0.5 eV lower.", "As a test of the program alone, VASP made r²SCAN+rVV10 single points on the same structures for 1099 steps of smaller fragments without spin. Its barriers differed from our DFT code's by a mean 0.004 eV (0.6% of their mean size), and by at most 0.03."], "outcome": "On the lowest proposed path DFT found no saddle, and its start relaxed straight to the products. The top is no stationary point: DFT relaxed it with its reacting coordinates held where PET-MAD's path was highest, and with springs on any other bond within the adsorbate that was about to part.", "top_above_the_free_molecule_eV": {"rev-vdW-DF2": -1.46, "r²SCAN+rVV10": -1.62, "optB88-vdW": -1.46, "RPBE": -0.89, "range": "0.73 eV, 54% of their mean size (0.16 eV without RPBE)", "signs": "agree"}, "rates": {"about": "By transition-state theory, at kT/h over the highest in free energy of the top and the two sides, with no tunnelling, diffusion or count of equivalent paths. Where two fragments meet, a constant is per site, and is to be multiplied by both coverages. The adsorbate's atoms vibrate harmonically on a rigid slab, with imaginary modes and those under 50 cm⁻¹ raised to that, which understates the entropy of what is loosely bound.", "°C": [200, 300, 400], "backward": {"rev-vdW-DF2_zero_point_change_to_the_top_eV": -0.01, "rev-vdW-DF2_prefactor_over_the_top_at_300_°C_per_s": "3.1e+12", "log10_rate_constant_per_s": {"rev-vdW-DF2": [-17.4, -12.2, -8.5], "r²SCAN+rVV10": [-20.8, -15.0, -10.9], "optB88-vdW": [-16.6, -11.5, -7.9], "RPBE": [-11.4, -7.2, -4.3], "range": [9.4, 7.8, 6.6], "range_without_RPBE": [4.2, 3.5, 3.0]}}}, "in_rev-vdW-DF2": {"apart": {"I*": "I to 3 Co"}, "along_the_path": {"top": {"eV_against_the_top_on_the_structures_mesh": 0.0, "parting_I1–I2_Å": 4.13, "bonded": "I to 3 Co"}, "after": {"eV_against_the_top_on_the_structures_mesh": -2.75, "parting_I1–I2_Å": 4.41, "bonded": "I to 3 Co (×2)"}}, "at_the_top": {"bonds_to_the_slab_Å": {"I1–Co(s)": [2.59, 2.6, 2.6]}, "bader_charge_e": -0.37, "bader_charges_e": {"I1": -0.14, "I2": -0.23}, "work_function_eV": {"clean": 5.21, "with_it": 6.46}, "d_band_centre_of_the_bonded_atoms_when_clean_eV": -1.39, "moment_of_the_cell_μB": {"clean": 106.89, "with_it": 105.96}, "largest_move_of_a_slab_atom_Å": 0.06, "wavenumbers_cm-1": "18i 7 9 56 59 127", "structure_Å": "I1 0.00 0.00 2.17; I2 0.89 1.83 5.77; Co(s) -1.27 -0.71 0.03; Co(s) 1.29 -0.71 0.03; Co(s) 0.01 1.50 0.04"}}, "notes": ["I2* has no energy, as it relaxed to 2 I*.", "No barrier was sought between the gas and its adsorbed state."], "run_times": ["a search for a fragment's poses with the learned potential PET-MAD (66 atoms): 219 s on 16 vCPUs (Intel Xeon).", "a search for a step's saddles with the learned potential PET-MAD (66 atoms): 2,800 s on 16 vCPUs (AMD EPYC).", "rev-vdW-DF2 search for a saddle and its ends in our DFT code, with the learned potential PET-MAD choosing the steps (66 atoms): 4,774 s on 16 vCPUs (Intel Xeon).", "rev-vdW-DF2 relaxation of a slab in our DFT code (64 atoms): 82 s on 16 vCPUs (Intel Xeon).", "rev-vdW-DF2 single point on a slab in our DFT code, with a search for lower electronic states, 3 runs (64 to 66 atoms): 125 to 431 s each on 16 vCPUs (AMD EPYC, Intel Xeon).", "r²SCAN+rVV10 single point on a slab in our DFT code, with a search for lower electronic states, 2 runs (64 to 66 atoms): 301 to 3,241 s each on 16 vCPUs (AMD EPYC).", "optB88-vdW single point on a slab in our DFT code, with a search for lower electronic states, 2 runs (64 to 66 atoms): 136 to 1,454 s each on 16 vCPUs (AMD EPYC, Intel Xeon).", "RPBE single point on a slab in our DFT code, with a search for lower electronic states, 2 runs (64 to 66 atoms): 103 to 398 s each on 16 vCPUs (AMD EPYC, Intel Xeon).", "searches for saddles and their ends with a learned potential, and not DFT (66 atoms): 50 s on one shared H100.", "rev-vdW-DF2 force constants of an adsorbate by finite differences in our DFT code (66 atoms): 671 s on 16 vCPUs (Intel Xeon)."]}